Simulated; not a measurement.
{"formula": "Ca4MgIn", "space_group": "C2/m", "property": "optical response and colour of a metal", "method": {"name": "r²SCAN", "program": "dft", "known_error": "In our tests on 21 metals, its reflectance near 633 nm missed the measured one by 4 percentage points in the median, but by 19 to 28 in copper, TiN and AuAl₂, and in an earlier test by 38 in VN."}, "notes": ["The spectrum is that of independent particles, without local fields or spin–orbit coupling. The free electrons' damping isn't calculated, but taken as 0.1 eV. The transitions between bands are smeared by 0.1 eV, and their lifetimes, which would smooth peaks and dips, are left out.", "A reflectance is a flat surface's at normal incidence, and the colour is that of its mirror reflection in daylight. They and ε are means over polarisations. The film is free-standing and has that mean ε, and the sunlight is AM1.5G. The sphere is far smaller than the wavelength, and a value for a range is a mean over photon energy.", "The lowest plasmon is taken as the first energy at which ε₁ rises through zero with an ε₂ under 2, or under 5 if that zero is sharp. The strongest peak of energy loss can lie far higher. Over 8 eV ε₁ often grazes zero, so the plasmon can be many eV wide, and another zero could have counted. Its energy hasn't been tested against measurement."], "structure": {"cell": {"a": 14.118, "b": 3.874, "c": 7.77, "beta": 106.13}, "sites": [["Ca", "4i", 0.3548, 0, 0.184], ["Ca", "4i", 0.359, 0, 0.6721], ["Mg", "2a", 0, 0, 0], ["In", "2c", 0, 0, 0.5]], "relaxed_in": "r²SCAN", "starting_structure": "a calculated one from the Alexandria database"}, "values": {"unscreened_plasma_energy_of_free_electrons_eV": 3.96, "least_unscreened_plasma_energy_over_polarisations_eV": 2.84, "polarisation_of_plasmon_and_onset": "in the direction in which the crystal conducts best", "lowest_plasmon_eV": 9.64, "interband_onset_eV": null, "reflectance_percent": {"450 nm": 48, "550 nm": 60, "633 nm": 73, "650 nm": 76}, "permittivity_at_633_nm": {"ε1": -8.5, "ε2": 5.1}, "interband_ε2": {"0.5 eV": 70, "0.75 eV": 48, "1 eV": 29, "1.25 eV": 19, "1.5 eV": 13, "2 eV": 4.8, "3 eV": 4.2, "5 eV": 2.6}, "plasmonic_quality_−ε1/ε2_at_633_nm": 1.7, "colour_CIELAB": {"L*": 83, "a*": 2, "b*": 13, "C*": 13}, "sunlight_absorbed_by_an_opaque_piece_percent": 30, "daylight_through_a_10_nm_film_percent": 54, "width_of_hyperbolic_range_eV": 0.0, "absorption_of_a_small_sphere_in_water_um2_per_um3": {"400 to 700 nm": 47, "700 to 1350 nm": 4.6}, "mean_interband_ε2_from_800_to_2500_nm": 34}, "ground_state": {"method": "r²SCAN", "program": "dft", "energy_above_hull_meV_per_atom": 52, "magnetic_order": "none"}, "notes_on_the_results": {"notes": ["The free electrons' plasma energy is 3.96 eV (4.6 perpendicular to the bc plane, 4.3 along b and 2.8 along c). The plasmon is given for light polarised in the direction in which the crystal conducts best. That polarisation's ε₁ first rises through zero at 4.94 eV, but with an ε₂ of 2.3 that is too damped to count as a plasmon. With such a loss a zero counts only if its width is under a fifth of its energy, and this one's width is 1.57 eV. The lowest zero that is sharp, or has little loss, is the plasmon at 9.64 eV.", "Up to 8 eV, the mean ε₂ of the transitions between bands has a local peak of 3.6 at 5.6 eV. For light polarised in the direction in which the crystal conducts best, the ε₂ of the transitions between bands is already over 1 at 0.3 eV, the lowest energy that is looked at, so no onset is given. A clear window, in which it stays under 1 just above the plasmon, is looked for only where the plasmon lies under 5 eV.", "Between 0.5 and 5 eV, a small sphere of it in water absorbs with its most prominent peak at 4.45 eV, where its cross-section for each volume is 135 μm² per μm³ and ε is −2.6 + 2.4i for the polarisation that absorbs most. The sphere's plasmon needs ε₁ near −3.5 and a small ε₂.", "From 4.94 eV to 5.40 eV, ε₁ is negative for one polarisation and positive for another, and that is the widest of several such stretches. But to count as hyperbolic it has to be larger in size than ε₂ in both, and no such range is 0.05 eV wide. Within that stretch it comes nearest at 5.24 eV, where ε is −0.98 + 2.7i along c and 0.46 + 3.3i perpendicular to the bc plane."]}, "run_times": {"this_property": ["r²SCAN single point with independent-particle optics (6 atoms, 288 k-points, 108 bands, k·p interpolation between the k-points): 78 s on 4 vCPUs (AMD EPYC)."]}}